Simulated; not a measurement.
{"formula": "Ba2SrSb2", "space_group": "P-3m1", "property": "refractive index and optical absorption", "method": {"name": "r²SCAN+rVV10 by independent particles, moved to HSE06's gap, without excitons, local fields, phonons or spin–orbit coupling", "program": "dft", "known_error": "In our tests on 54 crystals with direct gaps over 1.2 eV, it missed the refractive index measured below the gap by 3% on average, while Abbe numbers were about a quarter too high, and absorption near the edge was often only half the measured."}, "notes": ["If p, d or f levels of Sb form a band edge, spin–orbit coupling mixes them, which can brighten a weak or forbidden transition, though not one that parity forbids, and can shrink the spread between polarisations."], "caution": "Some of these results are doubtful; see the notes after them.", "values": {"refractive_index_at_long_wavelengths": 3.01, "electronic_permittivity": 9.06, "refractive_index_at_589_nm": 3.35, "refractive_index_at_589_nm_by_polarisation": {"across c": 3.34, "along c": 3.36}, "birefringence_at_long_wavelengths": 0.114, "birefringence_at_589_nm": 0.017, "abbe_number": null, "onset_of_direct_absorption_at_1_per_μm_eV": 1.19, "onset_above_band_gap_eV": 0.45, "onset_of_direct_absorption_at_10_per_μm_eV": 1.55, "direct_absorption_at_589_nm_per_μm": 15, "efficiency_of_an_ideal_solar_cell_0.5_μm_thick_by_direct_absorption_percent": 16.7}, "structure": {"cell": {"a": 5.769, "c": 7.328}, "sites": [["Ba", "2d", "1/3", "2/3", 0.3037], ["Sr", "1a", 0, 0, 0], ["Sb", "2d", "1/3", "2/3", 0.796]], "relaxed_in": "r²SCAN+rVV10", "starting_structure": "a guess, made by putting other elements into another crystal's structure, and relaxing or resizing it with learned potentials"}, "ground_state": {"method": "r²SCAN+rVV10", "program": "dft", "energy_above_hull_meV_per_atom": 55, "magnetic_order": "none"}, "notes_on_the_results": {"notes": ["Every transition is moved up by 0.12 eV, which makes the least direct gap 1.10 eV, as in HSE06. The band gap in HSE06 is 0.73 eV, and without phonons nothing is absorbed between the two.", "The transition across r²SCAN+rVV10's least direct gap, at Γ, is weak: its Kane energy 2|p|²/m is 0.71 eV, as a mean over polarisations (0.00 across c and 2.1 along c). The first transition at that point whose mean Kane energy is 1 eV or more lies 0.18 eV higher.", "Some polarisation reaches 1 per μm at 1.13 eV, and at 1.30 eV all of them do, a spread of 0.17 eV. By axis, it is first reached at 1.30 eV across c and 1.13 eV along c.", "Up to 8 eV, the mean ε₂, smoothed by 0.1 eV, has peaks of 10 at 2.8 eV and 8.7 at 5.0 eV.", "Light of 589 nm lies above the direct gap, so the index there is the real part of a complex one, which we haven't tested and which can change fast with the wavelength. The mean index rises by 0.1483 from 656 to 486 nm, for an Abbe number of 15.9, which doesn't count, since the crystal absorbs at or near those wavelengths.", "Sunlight (AM1.5G) offers 58.7 mA/cm² above the band gap of 0.73 eV, of which a film 500 nm thick on a mirror, with no reflection at its front, absorbs 40.8 by direct transitions. With only the radiative loss of a perfect absorber with that gap, a film's efficiency would be 16.7%. With so indirect a gap a real film also absorbs with a phonon's help, as silicon does, and could be far more efficient.", "The onsets share the error of HSE06's gap. In our tests on 27 semiconductors to which it gave under 1 eV, HSE06 missed the measured gap by 0.2 eV on average.", "The remaining notes are on the crystal's structure and ground state.", "In r²SCAN+rVV10, a gap as narrow as this crystal's is often half the real one, or less."]}, "run_times": {"this_property": ["HSE06 single point with band energies (5 atoms, 100 k-points, bands at 1 k-point): 11 s on 16 vCPUs (AMD EPYC).", "r²SCAN+rVV10 single point with independent-particle optics (5 atoms, 144 k-points, 81 bands, k·p interpolation between the k-points): 28 s on 4 vCPUs (AMD EPYC).", "r²SCAN+rVV10 single point with independent-particle optics (5 atoms, 144 k-points, 1 k-point for the optics, 25 empty bands): 15 s on 4 vCPUs (AMD EPYC).", "Together these used 5.8 vCPU-minutes."]}}